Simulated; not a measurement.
{"formula": "Ca3Ta4O12F2", "space_group": "R-3m", "property": "electric field gradients and quadrupole couplings", "method": {"name": "r²SCAN", "program": "dft", "known_error": "In our tests on 74 crystals, 83 quadrupole couplings of various elements lay typically 10% from the measured ones, and within 25% four times in five, though small ones can be far off."}, "notes": ["The gradients are for atoms at rest. Vzz is the tensor's principal value of largest size. A coupling is the size of eQVzz/h, for the isotope's tabulated quadrupole moment Q (Stone, IAEA, INDC(NDS)-0833, 2021). A site's number counts its element's sites in the structure's order.", "Spin–orbit coupling is left out, which can move the gradients at and beside Ta. In our tests it moved some heavy elements' by next to nothing, and Bi's in Bi₂Se₃ by over half.", "The remaining notes are on the crystal's structure and ground state.", "In a wide-gap oxide of Ti, V, Nb, Ta, Mo or W, the gap in r²SCAN is typically 0 to 15% below the measured edge of absorption, by our tests."], "caution": "Some of these results are doubtful; see the notes after them.", "values": {"sites": {"Ca": {"Vzz_1e21_V_per_m2": -4.49, "asymmetry": 0.29, "isotope": "43Ca", "quadrupole_coupling_size_MHz": 4.43, "highest_NQR_line_MHz": 0.941}, "Ta1": {"Vzz_1e21_V_per_m2": 19.4, "asymmetry": 0.0, "isotope": "181Ta", "quadrupole_coupling_size_MHz": 1490, "highest_NQR_line_MHz": 319}, "Ta2": {"Vzz_1e21_V_per_m2": -12.6, "asymmetry": 0.94, "isotope": "181Ta", "quadrupole_coupling_size_MHz": 964, "highest_NQR_line_MHz": 187}, "O1": {"Vzz_1e21_V_per_m2": -2.22, "asymmetry": 0.08, "Vzz_axis": "at 79° to its shortest bond (to Ta)", "isotope": "17O", "quadrupole_coupling_size_MHz": 1.37, "highest_NQR_line_MHz": 0.411}, "O2": {"Vzz_1e21_V_per_m2": -0.7, "asymmetry": 0.25, "Vzz_axis": "at right angles to c", "isotope": "17O", "quadrupole_coupling_size_MHz": 0.434, "highest_NQR_line_MHz": 0.129}, "F": {"Vzz_1e21_V_per_m2": -1.81, "asymmetry": 0.0}}}, "structure": {"cell": {"a": 7.422, "c": 17.81}, "sites": [["Ca", "9d", 0.5, 0, 0.5], ["Ta", "3b", 0, 0, 0.5], ["Ta", "9e", 0.5, 0, 0], ["O", "18h", 0.1236, 0.8764, 0.6913], ["O", "18h", 0.1302, 0.8698, 0.4415], ["F", "6c", 0, 0, 0.138]], "relaxed_in": "r²SCAN", "starting_structure": "a calculated one from the Materials Project"}, "ground_state": {"method": "r²SCAN", "program": "dft", "energy_above_hull_meV_per_atom": 21, "magnetic_order": "none"}, "notes_on_the_results": {"notes": ["By Löwdin's projections, O1's p orbital along the axis of Vzz holds 1.69 electrons, and the two across it 1.64 each on average; O2's p orbital along the axis of Vzz holds 1.69 electrons, and the two across it 1.66 each on average. These counts move charge from anions to cations, so they compare only between sites with like neighbours, and to about 0.03 electron. In our tests an imbalance of under 0.2 electron followed the gradient poorly.", "Where the asymmetry is near 1, Vzz's sign and axis say little.", "The remaining notes are on the crystal's structure and ground state.", "Another structure of this formula, one from the Materials Project in space group P4_332, lies 18 meV per atom below the crystal."]}, "run_times": {"this_property": ["r²SCAN single point with electric field gradients (21 atoms, 5×5×5 k-mesh): 16 s on 4 vCPUs (AMD EPYC).", "r²SCAN single point (21 atoms, 5×5×5 k-mesh): 17 s on 4 vCPUs (AMD EPYC).", "Together these used 2.2 vCPU-minutes."]}}